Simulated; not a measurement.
{"formula": "CaZrPt2", "space_group": "P4/mmm", "property": "plasma frequency and Fermi velocity", "method": {"name": "r²SCAN", "program": "The DFT code and BoltzTraP2 26.3.1", "known_error": "In our tests on 28 metals, its plasma frequencies missed the measured ones by 13% in the median and were mostly too high, most of all in the magnets Fe and FeSn, at 1.7 and 2.6 times the measured."}, "notes": ["BoltzTraP2 interpolated the bands from 234 irreducible k-points. The sums over the Fermi surface are at 300 K, without spin–orbit coupling. The plasma frequency is Drude's, unscreened. All electrons are taken to have one mean free path λ, which isn't calculated. Correlations that make electrons heavier are left out."], "structure": {"cell": {"a": 3.373, "c": 7.149}, "sites": [["Ca", "1a", 0, 0, 0], ["Zr", "1b", 0, 0, 0.5], ["Pt", "2h", 0.5, 0.5, 0.2931]], "relaxed_in": "r²SCAN", "starting_structure": "a calculated one from the Alexandria database"}, "values": {"plasma_frequency_eV": 5.06, "rms_fermi_velocity_1e5_m_per_s": 6.01, "resistivity_times_mean_free_path_1e-16_ohm_m2": 12.3, "lowest_plasma_frequency_eV": 4.63, "highest_plasma_frequency_eV": 5.27, "resistivity_times_mean_free_path_along_best_axis_1e-16_ohm_m2": 12.1, "resistivity_times_mean_free_path_along_worst_axis_1e-16_ohm_m2": 12.9}, "ground_state": {"method": "r²SCAN", "program": "dft", "energy_above_hull_meV_per_atom": 31, "magnetic_order": "none"}, "notes_on_the_results": {"notes": ["The plasma frequency is 5.27 eV in the ab plane and 4.63 along c, with a root mean square of 5.06. On their own k-mesh, these sums have 0.55 states per eV and atom at the Fermi level.", "The resistivity times λ is 12.1 × 10⁻¹⁶ Ω m² in the ab plane and 12.9 along c, with a harmonic mean of 12.3."]}, "run_times": {"this_property": ["r²SCAN single point with band energies, 3 runs (4 atoms, 512 k-points): from 10 s (bands at 105 k-points) to 13 s (bands at 320 k-points) on 4 vCPUs (AMD EPYC), summing to 34 s.", "BoltzTraP2, band interpolation and Boltzmann transport, 2 runs (4 atoms, 4 bands): 8 s (234 irreducible k-points) and 9 s (105 irreducible k-points) on 4 vCPUs (Intel Xeon).", "Together these used 3.4 vCPU-minutes."]}}